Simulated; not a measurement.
{"formula": "MnZrTe4", "space_group": "P2/m", "property": "relaxed structure and formation energy", "method": {"name": "r²SCAN+rVV10", "program": "dft", "known_error": "On layered crystals in our tests, it missed measured formation enthalpies by 0.08 eV per atom and volumes by 1.9% on average. Its competing phases and elements may have used any of our builds. Put on one zero, their energies agreed within 0.13 meV per atom in nine of ten, but about one magnetic run in fifty ended in another state."}, "notes": ["A learned potential took the relaxation's first steps, and DFT finished it. No distortion of lower symmetry was looked for, except any that an order of spins or orbitals brings, so the crystal may be unstable against one.", "The values with spin–orbit coupling rest on a further run, with no atom moved and the spins started along c. All the others leave it out.", "The hull is built from a list of measured and predicted phases of these elements, in the same method. Most of those were relaxed by a learned potential and then loosely by DFT, which in a few left the potential's cell as it was.", "In our tests the cohesive energies of 22 transition metals missed by 0.4 eV per atom on average, and a compound carries its elements' errors in proportion.", "The states at the Fermi level are averaged over about 0.1 eV.", "A label such as Te1 counts that element's sites, in the structure's order.", "The formation energy is relative to antiferromagnetic δ-Mn (lower in r²SCAN+rVV10 than its usual form), ω-Zr (lower in r²SCAN+rVV10 than its usual form) and trigonal Te.", "Our list of phases has no other structure of this formula, so none was compared.", "r²SCAN+rVV10 can give a metal moments that are too large, or that the real one lacks, and can choose the wrong order."], "structure": {"cell": {"a": 6.513, "b": 3.956, "c": 6.749, "beta": 91.4}, "sites": [["Mn", "1a", 0, 0, 0], ["Zr", "1f", 0, 0.5, 0.5], ["Te", "2m", 0.2693, 0, 0.68], ["Te", "2n", 0.248, 0.5, 0.1547]], "relaxed_in": "r²SCAN+rVV10", "before_relaxation": {"source": "a calculated one from the Alexandria database", "space_group": "P2/m", "cell": {"a": 6.715, "b": 3.908, "c": 6.74, "beta": 91.11}, "sites": [["Mn", "1a", 0, 0, 0], ["Zr", "1f", 0, 0.5, 0.5], ["Te", "2m", 0.2632, 0, 0.6858], ["Te", "2n", 0.2436, 0.5, 0.1521]]}}, "values": {"formation_energy_eV_per_atom": -0.673, "energy_above_hull_meV_per_atom": 70, "cohesive_energy_eV_per_atom": 3.92, "band_gap_eV": 0.0, "states_at_fermi_level_per_eV_per_atom": 0.46, "unenhanced_sommerfeld_coefficient_mJ_per_K2_per_mol_of_atoms": 1.08, "density_g_per_cm3": 6.27, "volume_Å3_per_atom": 28.97, "magnetic_order": "ferromagnetic", "kind_of_order_is_decided_in_this_method": true, "net_moment_μB_per_formula_unit": 3.23, "formation_energy_with_spin_orbit_eV_per_atom": -0.675, "band_gap_with_spin_orbit_eV": 0.0, "states_at_fermi_level_with_spin_orbit_per_eV_per_atom": 0.43, "dimensions_of_bonding": 2, "is_polar": false, "nearest_neighbours_Å": {"Mn–Te": 2.74, "Zr–Te": 2.87}, "neighbours": {"Mn": "6 Te (4 at 2.74 and 2 at 2.82 Å) [MnTe₆ octahedron, angles 85 to 95°]", "Zr": "6 Te (2 at 2.87 and 4 at 2.89 Å) [ZrTe₆ octahedron, angles 86 to 94°]", "Te1": "1 Mn at 2.82 Å and 2 Zr at 2.89 Å", "Te2": "2 Mn at 2.74 Å and 1 Zr at 2.87 Å"}, "shortest_distances_of_other_pairs_Å": {"Mn–Zr": 3.91, "Mn–Mn": 3.96, "Zr–Zr": 3.96}, "lowest_mixture_of_other_formulas": [{"formula": "ZrTe3", "space_group": "P2_1/m", "share_of_atoms": 0.667, "formation_energy_eV_per_atom": -0.831, "structure_is_from": "the Materials Project"}, {"formula": "MnTe", "space_group": "P4/nmm", "share_of_atoms": 0.333, "formation_energy_eV_per_atom": -0.568, "structure_is_from": "our own calculations"}], "energy_above_that_mixture_meV_per_atom": 70}, "notes_on_the_results": {"notes": ["Through its 6 Te, Mn shares edges with 2 Mn and 4 Zr. Through its 6 Te, Zr shares edges with 4 Mn and 2 Zr.", "The strongest bonds, judged by their lengths, form layers, and the shortest contact between those is Te–Te at 3.86 Å.", "The MnTe in the mixture lies 12 meV per atom below its usual form, which is in space group P6_3/mmc (COD 1537607)."]}, "run_times": {"relaxation_and_ground_state": ["The learned potential PET-OMat, first guess at the structure, which DFT may not use (6 atoms): 8 s on 4 vCPUs (AMD EPYC).", "r²SCAN+rVV10 single point (6 atoms, 48 k-points, spin-polarised): 12 s on 4 vCPUs (AMD EPYC).", "r²SCAN+rVV10 single point, 13 runs (spin-polarised, light settings): from 6 s (6 atoms, 240 k-points) to 23 s (24 atoms, 60 k-points) on 16 vCPUs (AMD EPYC), summing to 2.5 min.", "r²SCAN+rVV10 relaxation, 7 runs (spin-polarised): from 11 s (6 atoms, 216 k-points, 2 steps) to 94 s (24 atoms, 128 k-points, 4 steps) on 16 vCPUs (AMD EPYC), summing to 4.5 min.", "r²SCAN+rVV10 single point with band energies (6 atoms, 512 k-points, bands at 361 k-points, spin-polarised): 23 s on 16 vCPUs (AMD EPYC).", "r²SCAN+rVV10 single point with density of states (6 atoms, 128 k-points, 1,024-point k-mesh for the density of states, spin-polarised): 14 s on 16 vCPUs (AMD EPYC).", "r²SCAN+rVV10+SOC single point with density of states (6 atoms, 128 k-points, 1,024-point k-mesh for the density of states): 41 s on 16 vCPUs (AMD EPYC).", "Together these used 2.3 vCPU-hours."]}}